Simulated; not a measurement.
{"formula": "Rb2CuVS4", "space_group": "Fddd", "property": "relaxed structure and ground state", "method": {"name": "BEEF-vdW", "program": "VASP 6.6.1", "in_general": "The crystal is relaxed with density functional theory in VASP, a plane-wave PAW code, using BEEF-vdW, a nonlocal van der Waals functional that was trained on molecules, solids and surfaces, with spin. DFT starts from a learned potential's guess (PET-MAD or PET-OMat) where that lies near the starting structure, and from the starting structure too where the guess goes far. A few collinear magnetic orders are tried wherever a moment survives, and the relaxation keeps the starting symmetry unless such an order lowers it. All this is at 0 K, for perfectly ordered crystals, without zero-point energy, spin–orbit coupling or a Hubbard U. VASP gives the energies, forces and stresses, and our own optimiser moves the atoms and the cell, with the stress corrected for the finite cutoff."}, "structure": {"origin_choice": 2, "cell": {"a": 5.496, "b": 13.733, "c": 24.182}, "sites": [["Rb", "16g", 0.125, 0.125, 0.4476], ["Cu", "8a", 0.125, 0.125, 0.125], ["V", "8b", 0.125, 0.125, 0.625], ["S", "32h", 0.1032, 0.2825, 0.927]], "relaxed_in": "BEEF-vdW", "starting_structure": "a measured one from the Crystallography Open Database", "before_relaxation": {"space_group": "Fddd", "origin_choice": 2, "cell": {"a": 5.448, "b": 13.31, "c": 23.431}, "sites": [["Rb", "16g", 0.125, 0.125, 0.4469], ["Cu", "8a", 0.125, 0.125, 0.125], ["V", "8b", 0.125, 0.125, 0.625], ["S", "32h", 0.105, 0.2802, 0.9284]]}}, "values": {"volume_Å3_per_atom": 28.52, "density_g_per_cm3": 3.01, "formation_energy_eV_per_atom": -1.083, "band_gap_eV": 1.27, "least_direct_gap_eV": 1.52, "magnetic_order": "none"}, "measured": ["Measured at 293 K: a = 5.448 Å, b = 13.310 Å and c = 23.431 Å (Rumpf et al., European Journal of Solid State and Inorganic Chemistry 34, 1187, 1997; COD 4030899). The relaxed volume is 7.4% larger. In the measured cell, the relaxed fractional coordinates put every atom within 0.05 Å of its measured place."], "notes_on_the_results": {"notes": ["Relaxed Rb₂CuVS₄: space group Fddd, 16 atoms in the primitive cell, 28.52 Å³ per atom, 3.01 g/cm³", "Neighbours: Rb has 8 S at 3.44 to 3.71 Å. Cu has 4 S at 2.33 Å and 2 V at 2.75 Å [CuS₄ tetrahedron, angles 100 to 115°]. V has 4 S at 2.18 Å and 2 Cu at 2.75 Å [VS₄ tetrahedron]. S has 1 V at 2.18 Å, 1 Cu at 2.33 Å (V–S–Cu 75°) and 4 Rb at 3.44 to 3.71 Å.", "Formation energy: −1.083 eV per atom, from bcc Rb (space group Im-3m), fcc Cu (space group Fm-3m), bcc V (space group Im-3m) and orthorhombic S₈ (space group Fddd).", "Magnetism: no moments survive from a start with parallel spins.", "Band gap (BEEF-vdW): 1.27 eV, indirect, from a point near k = (0.5, 0, 0) to Γ. The least direct gap is 1.52 eV, at a point near k = (0.46, 0, 0). Here k is in the reciprocal axes of the conventional cell."]}, "run_times": {"this_calculation": ["VASP, BEEF-vdW single point, 2 runs (16 atoms): 2.2 min (48 k-points) and 2.9 min (15 k-points, spin-polarised, light settings) on 32 vCPUs (AMD EPYC).", "The learned potential PET-OMat, finite-difference Hessian to precondition DFT's relaxation (16 atoms): 12 s on 4 vCPUs (AMD EPYC).", "VASP, BEEF-vdW relaxation (16 atoms, 15 k-points, 3 steps): 3.3 min on 32 vCPUs (AMD EPYC).", "VASP, BEEF-vdW single point with band energies (16 atoms, 20 k-points, bands at 78 k-points): 4.6 min on 32 vCPUs (AMD EPYC).", "Together these used 6.9 vCPU-hours."]}}